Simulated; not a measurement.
{"formula": "LuRh2", "space_group": "Fd-3m", "property": "relaxed structure and ground state", "method": {"name": "revPBE+D3", "program": "dft", "in_general": "The crystal is relaxed with density functional theory in a plane-wave PAW code, using revPBE+D3, with spin. That is revPBE, a GGA functional, with the D3(BJ) correction for dispersion forces. DFT starts from a learned potential's guess (PET-MAD or PET-OMat) where that lies near the starting structure, and from the starting structure too where the guess goes far. A few collinear magnetic orders are tried wherever a moment survives, and the relaxation keeps the starting symmetry unless such an order lowers it. All this is at 0 K, for perfectly ordered crystals, without zero-point energy, spin–orbit coupling or a Hubbard U."}, "values": {"volume_Å3_per_atom": 16.67, "density_g_per_cm3": 12.65, "formation_energy_eV_per_atom": -0.709, "band_gap_eV": 0.0, "magnetic_order": "none"}, "structure": {"origin_choice": 2, "cell": {"a": 7.368}, "sites": [["Lu", "8a", 0.125, 0.125, 0.125], ["Rh", "16d", 0.5, 0.5, 0.5]], "relaxed_in": "revPBE+D3", "starting_structure": "a measured one from the Crystallography Open Database", "before_relaxation": {"space_group": "Fd-3m", "origin_choice": 2, "cell": {"a": 7.416}, "sites": [["Lu", "8a", 0.125, 0.125, 0.125], ["Rh", "16d", 0.5, 0.5, 0.5]]}}, "measured": ["Measured at an unlisted temperature: a = 7.416 Å (Transactions of the Metallurgical Society of AIME 236, 1509, 1966; COD 1537888). The relaxed volume is 1.9% smaller."], "notes_on_the_results": {"notes": ["Relaxed LuRh₂: space group Fd-3m, 6 atoms in the primitive cell, 16.67 Å³ per atom, 12.65 g/cm³", "Neighbours: Lu has 12 Rh at 3.05 Å and 4 Lu at 3.19 Å. Rh has 6 Rh at 2.60 Å and 6 Lu at 3.05 Å [icosahedron].", "Formation energy: −0.709 eV per atom, from hcp Lu (space group P6_3/mmc) and fcc Rh (space group Fm-3m).", "Magnetism: no moments. No lower state came from starting with parallel spins.", "Band gap (revPBE+D3): none, so it is a metal. The density of states at the Fermi level, averaged over about 0.1 eV, is 0.54 per eV per atom."]}, "run_times": {"this_calculation": ["revPBE+D3 single point, 5 runs (6 atoms): from 3 s (5×5×5 k-mesh, spin-polarised) to 7 s (7×7×7 k-mesh, light settings) on 4 vCPUs, summing to 21 s.", "revPBE+D3 relaxation (6 atoms, 7×7×7 k-mesh, 5 steps): 5 s on 4 vCPUs (AMD EPYC).", "revPBE+D3 single point with band energies (6 atoms, 432 k-points, bands at 96 k-points): 6 s on 4 vCPUs (AMD EPYC).", "s-dftd3, D3 dispersion energies at several volumes (6 atoms): 2 s on 4 vCPUs (AMD EPYC).", "Together these used 2.3 vCPU-minutes."]}}